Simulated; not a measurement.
{"material": "amorphous Ge₄₉S₃₇Se₁₄", "family": "infrared chalcogenide glasses", "design": {"base": "Ge", "second": "S", "second_percent": 37, "third": "Se", "third_percent": 14, "fourth": null, "fourth_percent": 0}, "nominal_atomic_percent": {"Ge": 49.0, "S": 37.0, "Se": 14.0}, "method": "One cell of this glass, which learned potentials quenched from the melt and DFT then relaxed. One cell's values scatter about the glass's. The melts were cooled under a load, which was chosen to bring six trial glasses near their measured densities. So fast a quench leaves more disorder than a real glass has, and the composition may really crystallise or unmix. VASP then calculated the cells in r²SCAN+rVV10 at one k-point, without spin. A cell counts as relaxed if no force is over 0.15 eV/Å. A learned potential proposes how the ions follow a strain or a field, and directions in which it slides are pinned. That can leave one cell's modulus a fifth too high. The moduli are Voigt's averages, an upper bound. Neighbours are counted within 0.4 Å of the sum of their covalent radii but not across four-membered rings, and their means are over the atoms. The mean bond length averages each kind of bond's median. The formation energy is from the elements' crystals and molecules, whose runs had their own cutoff and k-meshes, with no correction. The electrons' responses are plain r²SCAN's. The spectrum is of independent electrons on a finer mesh, with the empty bands raised by HSE06's shift. Tauc's line is fitted where α is 100,000 to 400,000 per cm. The index is at 1550 nm, from that spectrum alone. The index leaves out the defects' absorption, below the Tauc gap or under 0.25 eV in r²SCAN. A nearly gapless cell's index can be a fifth from the others'.", "check_against_measurements": {"summary": "Against measurements on chalcogenide films and glasses, this method's mean error, and its root-mean-square error in a change, were: density 3% low and 4% (32 cases, and 1 with no value); Young's modulus 14% low and 20% (32 cases); index 7% high and 11% (18 cases); dielectric constant κ 4% high and 24% (8 cases, and 2 with no value); Tauc gap 22% low and 29% (27 cases). Over amorphous materials of all sorts, they were 1% high and 2% for 50 bond lengths, and 1% high and 13% for 53 coordination numbers. Between like materials the Tauc gap did no better than predicting no change. There were too few cases to judge dielectric constant κ. No formation energy or thermal conductivity was compared.", "properties": {"density": {"bar": "met", "least_change_taken_as_resolved": "10%"}, "Young's modulus": {"bar": "missed, with an error in a change of 20%, against a bar of 13% and 44% for predicting no change", "least_change_taken_as_resolved": "22%"}, "refractive index": {"bar": "missed, with an error in a change of 11%, against a bar of 3.5% and 22% for predicting no change", "least_change_taken_as_resolved": "13%"}, "mean bond length": {"bar": "missed, with an error in a change of 2.7% among films, against a bar of 2% and 22% for predicting no change", "least_change_taken_as_resolved": "4%"}, "mean coordination number": {"bar": "missed, with an error in a change of 13% (15% among films), against a bar of 10% and 69% for predicting no change", "least_change_taken_as_resolved": "17%"}}, "failed": {"Tauc gap, between like materials": "an error in a change of 29%, against a bar of 9% and 24% for predicting no change"}}, "atoms_in_the_cell": {"Ge": 49, "S": 37, "Se": 14}, "density_g_per_cm3": 3.98, "youngs_modulus_gpa": 33.326, "mean_coordination": 2.96, "mean_bond_length_angstrom": 2.381, "formation_energy_ev_per_atom": -0.155, "refractive_index": 3.178, "tauc_gap_ev": 1.015, "bulk_modulus_gpa": 23.897, "shear_modulus_gpa": 13.146, "hse06_gap_between_levels_at_gamma_ev": 0.608, "failures": ["It gave no response to a field. Its ε∞ was very uneven or far too large, as a level in the gap can make it, and is left out."], "structure_from_the_learned_potential": {"cubic_cell_side_angstrom": 13.533, "positions_angstrom": {"Ge": [[6.597, 10.044, 7.559], [12.931, 0.085, 0.332], [4.212, 8.205, 2.336], [11.717, 6.101, 10.986], [6.759, 11.998, 4.426], [8.898, 1.382, 4.986], [12.696, 1.765, 9.372], [12.489, 13.492, 11.315], [9.428, 2.841, 10.73], [4.26, 8.824, 9.712], [1.41, 1.427, 0.663], [3.44, 11.766, 7.572], [8.381, 10.527, 3.192], [11.346, 1.971, 5.314], [7.872, 13.425, 11.822], [10.923, 9.412, 11.317], [5.382, 4.477, 7.962], [5.607, 7.804, 12.838], [6.565, 4.884, 4.342], [4.559, 13.294, 3.62], [1.272, 12.242, 4.418], [11.808, 9.944, 1.458], [6.056, 2.952, 11.56], [13.119, 9.897, 8.077], [1.461, 12.856, 8.716], [11.289, 4.521, 2.318], [2.763, 9.418, 6.674], [11.209, 2.924, 7.729], [13.034, 6.195, 1.867], [2.405, 11.565, 1.052], [3.034, 3.81, 5.724], [5.665, 1.833, 5.355], [10.865, 8.046, 4.612], [12.364, 6.128, 7.604], [2.799, 9.643, 12.9], [12.717, 13.307, 7.847], [12.346, 2.418, 2.967], [5.766, 7.864, 4.841], [1.942, 5.703, 1.601], [10.889, 11.699, 10.42], [8.256, 7.524, 5.804], [3.668, 4.694, 13.206], [1.153, 7.148, 5.175], [8.979, 9.108, 12.794], [2.948, 1.682, 11.086], [12.055, 7.127, 13.302], [8.329, 3.876, 2.852], [5.649, 12.075, 8.755], [8.502, 11.011, 0.745]], "S": [[5.763, 8.057, 8.263], [0.159, 11.84, 1.511], [4.765, 3.504, 3.918], [12.494, 0.035, 5.652], [0.671, 10.423, 6.018], [4.01, 7.279, 11.355], [7.751, 4.275, 10.929], [8.238, 1.561, 2.885], [11.305, 3.9, 11.367], [11.244, 11.567, 8.123], [1.576, 2.974, 12.575], [5.031, 9.699, 0.358], [10.391, 7.617, 9.982], [2.129, 8.118, 1.171], [4.475, 2.402, 7.257], [11.372, 0.823, 1.734], [2.21, 8.776, 8.863], [11.831, 8.217, 6.868], [9.494, 1.306, 12.365], [13.023, 7.863, 3.433], [8.669, 9.487, 6.949], [3.21, 0.123, 0.564], [9.528, 1.736, 8.769], [8.153, 13.009, 5.949], [6.285, 0.917, 10.641], [3.726, 5.649, 6.906], [5.624, 10.257, 5.46], [13.485, 6.085, 9.555], [10.12, 7.837, 0.808], [0.873, 12.303, 10.861], [10.08, 4.69, 4.189], [2.667, 6.095, 3.733], [10.593, 11.621, 0.252], [7.048, 12.63, 0.201], [3.203, 11.174, 3.178], [4.817, 10.806, 10.538], [12.875, 9.034, 12.412]], "Se": [[0.011, 5.012, 5.915], [1.218, 2.429, 2.843], [10.256, 5.103, 7.87], [9.486, 4.288, 0.795], [5.439, 6.296, 1.122], [1.592, 1.812, 8.878], [7.634, 3.239, 6.081], [7.73, 8.222, 3.257], [8.498, 11.654, 10.393], [4.189, 3.846, 10.401], [10.682, 10.519, 3.925], [5.377, 2.904, 0.264], [7.543, 7.705, 11.553], [3.081, 13.387, 5.763]]}}, "structure_relaxed_by_dft": {"cubic_cell_side_angstrom": 13.465, "positions_angstrom": {"Ge": [[6.486, 10.064, 7.618], [12.852, 0.148, 0.302], [4.364, 8.315, 2.197], [11.664, 6.048, 10.965], [6.767, 11.907, 4.36], [8.91, 1.33, 4.977], [12.642, 1.847, 9.366], [12.426, 13.46, 11.231], [9.361, 2.859, 10.755], [3.862, 8.771, 9.463], [1.387, 1.488, 0.624], [3.38, 11.635, 7.381], [8.36, 10.333, 3.202], [11.308, 2.013, 5.321], [7.81, 13.383, 11.841], [10.863, 9.404, 11.184], [5.485, 4.325, 8.093], [5.481, 7.849, 12.496], [6.386, 4.749, 4.502], [4.529, 13.184, 3.485], [1.211, 12.348, 4.23], [11.75, 9.857, 1.488], [6.007, 2.999, 11.652], [0.076, 10.08, 7.922], [1.437, 12.775, 8.63], [11.173, 4.53, 2.322], [2.696, 9.354, 6.162], [11.159, 3.029, 7.704], [13.001, 6.164, 1.841], [2.43, 11.546, 0.91], [3.038, 3.476, 5.986], [5.748, 1.619, 5.551], [10.868, 7.959, 4.792], [12.387, 6.144, 7.642], [2.676, 9.572, 12.758], [12.612, 13.313, 7.825], [12.269, 2.436, 2.974], [5.871, 7.655, 5.009], [1.995, 5.679, 1.637], [10.822, 11.711, 10.289], [8.28, 7.449, 6.084], [3.679, 4.803, 13.201], [1.247, 7.044, 5.127], [8.9, 9.036, 12.629], [2.919, 1.693, 11.012], [12.03, 7.112, 13.188], [8.183, 3.869, 2.914], [5.439, 12.099, 8.756], [8.421, 10.852, 0.755]], "S": [[5.504, 8.066, 8.148], [0.149, 11.69, 1.208], [4.701, 3.228, 4.094], [12.546, 0.114, 5.609], [0.58, 10.435, 5.581], [3.737, 7.254, 11.163], [7.729, 4.33, 11.066], [8.173, 1.543, 2.907], [11.233, 3.876, 11.458], [11.116, 11.629, 8.039], [1.517, 3.016, 12.469], [4.951, 9.741, 0.124], [10.362, 7.547, 9.912], [2.198, 8.09, 1.206], [4.609, 2.174, 7.506], [11.339, 0.751, 1.822], [1.976, 8.318, 8.268], [12.061, 8.293, 6.996], [9.448, 1.31, 12.388], [13.074, 7.757, 3.472], [8.603, 9.407, 7.233], [3.197, 0.189, 0.459], [9.485, 1.811, 8.776], [8.231, 12.845, 5.893], [6.228, 0.986, 10.687], [3.834, 5.435, 6.919], [5.665, 10.203, 5.463], [13.46, 5.894, 9.616], [10.016, 7.707, 0.679], [0.911, 12.307, 10.838], [9.973, 4.689, 4.215], [2.746, 5.931, 3.737], [10.521, 11.522, 0.341], [7.017, 12.561, 0.3], [3.224, 11.139, 3.062], [4.258, 10.764, 10.348], [12.812, 9.023, 12.273]], "Se": [[0.105, 4.942, 6.019], [1.21, 2.445, 2.822], [10.186, 5.214, 7.771], [9.321, 4.308, 0.846], [5.551, 6.374, 0.885], [1.562, 1.867, 8.795], [7.691, 3.223, 6.131], [7.848, 8.004, 3.364], [8.411, 11.689, 10.322], [4.181, 3.898, 10.407], [10.673, 10.413, 3.922], [5.286, 2.938, 0.421], [7.397, 7.863, 11.179], [3.063, 13.38, 5.639]]}}, "run_times": ["melt and quench on a learned NEP in LAMMPS, and an anneal on PET-MAD-S 1.6, 6 runs (100 atoms): 1,280 to 1,646 s each on 4 vCPUs (AMD EPYC).", "r²SCAN+rVV10 relaxation in VASP, 6 runs (100 atoms): 372 to 916 s each on 16 vCPUs (AMD EPYC, Intel Xeon).", "r²SCAN response to a field in VASP, 4 runs (100 atoms): 1,405 to 1,769 s each on 16 vCPUs (AMD EPYC, Intel Xeon).", "r²SCAN+rVV10 force constants in VASP, 4 runs (100 atoms): 434 to 777 s each on 16 vCPUs (AMD EPYC, Intel Xeon).", "r²SCAN+rVV10 elastic constants in VASP, 6 runs (100 atoms): 632 to 1,196 s each on 16 vCPUs (AMD EPYC, Intel Xeon).", "HSE06 levels in VASP, 4 runs (100 atoms): 108 to 190 s each on 16 vCPUs (AMD EPYC, Intel Xeon).", "r²SCAN optical spectrum in VASP, 4 runs (100 atoms): 344 to 736 s each on 16 vCPUs (AMD EPYC, Intel Xeon)."]}